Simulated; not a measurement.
{"formula": "GdPt", "space_group": "Pnma", "property": "relaxed structure and ground state", "method": {"name": "PBE", "program": "VASP 6.6.1", "in_general": "The crystal is relaxed with density functional theory in VASP, a plane-wave PAW code, using PBE, a GGA functional, with spin. DFT starts from a learned potential's guess (PET-MAD or PET-OMat) where that lies near the starting structure, and from the starting structure too where the guess goes far. A few collinear magnetic orders are tried wherever a moment survives, and the relaxation keeps the starting symmetry unless such an order lowers it. All this is at 0 K, for perfectly ordered crystals, without zero-point energy, spin–orbit coupling, a Hubbard U or long-range dispersion forces. VASP gives the energies, forces and stresses, and our own optimiser moves the atoms and the cell, with the stress corrected for the finite cutoff."}, "caution": "Some of these results are doubtful; see the notes after them.", "values": {"volume_Å3_per_atom": 22.99, "density_g_per_cm3": 12.73, "formation_energy_eV_per_atom": -1.22, "band_gap_eV": 0.0, "magnetic_order": "ferromagnetic", "net_spin_moment_μB_per_formula_unit": 7.14, "largest_atomic_spin_moment_μB": 6.96}, "structure": {"cell": {"a": 7.179, "b": 4.531, "c": 5.653}, "sites": [["Gd", "4c", 0.1823, 0.25, 0.1411], ["Pt", "4c", 0.0437, 0.25, 0.6551]], "relaxed_in": "PBE", "starting_structure": "a measured one from the Crystallography Open Database", "before_relaxation": {"space_group": "Pnma", "cell": {"a": 7.164, "b": 4.458, "c": 5.574}, "sites": [["Gd", "4c", 0.185, 0.25, 0.144], ["Pt", "4c", 0.04, 0.25, 0.653]]}}, "measured": ["Measured at an unlisted temperature: a = 7.164 Å, b = 4.458 Å and c = 5.574 Å (Acta Crystallographica 14, 946, 1961; COD 2310168). The relaxed volume is 3.3% larger. In the measured cell, the relaxed fractional coordinates put every atom within 0.03 Å of its measured place."], "notes_on_the_results": {"notes": ["Relaxed GdPt: space group Pnma, 8 atoms in the primitive cell, 22.99 Å³ per atom, 12.73 g/cm³", "Neighbours: Gd has 7 Pt at 2.92 to 3.09 Å and 8 Gd (4 at 3.75, 2 at 3.79 and 2 at 3.81 Å). Pt has 7 Gd at 2.92 to 3.09 Å and 2 Pt at 2.93 Å.", "Formation energy: −1.220 eV per atom, from hcp Gd (space group P6_3/mmc, antiferromagnetic in PBE, unlike the real metal) and fcc Pt (space group Fm-3m).", "Magnetism: undecided, since the lowest states are too close to rank with confidence. One has opposed spins and no net moment, and the results here are for another, which is ferromagnetic, with a net moment of 7.14 μB per formula unit (μ₀M = 1.810 T). The moments within atomic spheres, whose radii are about 0.4 of each atom's shortest bond and so grow with it, are Gd 6.96 μB.", "This is the lowest state found from 13 collinear starts. On the structure relaxed from parallel spins, rougher runs with fewer k-points give the states these energies in meV per Gd, by the share of Gd–Gd pairs that are opposed: half at 3.75 Å, 3/4 at 3.81 Å and none at 5.66 Å, −1.9; half at 3.75 Å, 3/4 at 3.81 Å and all at 5.66 Å, −1.5; half at 3.75 Å, half at 3.81 Å and none at 5.66 Å, 0.0; parallel, 0; all at 3.75 Å, half at 3.81 Å and none at 5.66 Å, +1.2. With the full k-points, and relaxed only where that promised a gain, the best other state lies 0.8 meV per Gd higher. The list leaves out further states, from +1.9 up.", "Band gap (PBE): none, so it is a metal. The density of states at the Fermi level, averaged over about 0.1 eV, is 0.67 per eV per atom. Its spin polarisation is 7%, in favour of the minority spin."]}, "run_times": {"this_calculation": ["VASP, PBE single point, 11 runs (8 atoms, spin-polarised): from 73 s (36 k-points, light settings) to 3.9 min (240 k-points) on 16 vCPUs, summing to 22 min.", "VASP, PBE single point, 9 runs (16 atoms, spin-polarised): from 4.1 min (72 k-points, light settings) to 10 min (120 k-points) on 32 vCPUs, summing to 52 min.", "The learned potential PET-OMat, finite-difference Hessian to precondition DFT's relaxation, 2 runs (8 atoms): 10 to 12 s each on 4 vCPUs (AMD EPYC).", "VASP, PBE relaxation, 2 runs (8 atoms, spin-polarised, 2 steps): 4.7 min (120 k-points) and 4.8 min (240 k-points) on 16 vCPUs (Intel Xeon).", "VASP, PBE single point with band energies (8 atoms, 240 k-points, bands at 137 k-points, spin-polarised): 6.6 min on 16 vCPUs (Intel Xeon).", "Together these used 38 vCPU-hours."]}}